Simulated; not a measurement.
{"step": "acac* + NH3* → Hacac* + NH2*", "abbreviations": {"Hacac": "acetylacetone (enol), C5H8O2", "acac": "acetylacetonate, C5H7O2"}, "face": "Ru(10-11)", "about": "Part of a network of reactions for the thermal atomic layer deposition of Ru on itself. The slab was cut from the crystal at rev-vdW-DF2's lattice (a = 2.711, c = 4.276 Å), and is 6.5 Å thick, with its lowest 50% of atoms held. In rev-vdW-DF2 its surface energy is 10% above that of the lowest face that was tried, (0001). In rev-vdW-DF2's tests of this slab with Cl, CO and an adatom, a finer k-mesh than the energies' moved an energy of adsorption by up to 0.02 eV (1.0%), a wider cell (where the site was the same) by 0.008 eV (0.4%), and more held layers by 0.09 eV (4.8%), where the percentages are of those energies' mean size.", "method": "Plane-wave PAW DFT in our DFT code. rev-vdW-DF2 made the structures and vibrations, from starts that learned potentials proposed, and r²SCAN+rVV10, optB88-vdW and RPBE are single points on those structures. optB88-vdW is close kin to rev-vdW-DF2, so their agreement shows little, and RPBE has no dispersion, so it binds large fragments too weakly. A star marks what is adsorbed. Each fragment is alone in its cell on a clean face, where a film that grows is crowded and rough. Energies are electronic, with no zero-point energy unless they say so. The slab is Ru56, with its lowest 28 atoms held, in a cell of 0.93 nm² by 22.5 Å, with a dipole correction. Its k-mesh is 2×2 shifted for structures and 3×3 for energies, which are extrapolated from a Gaussian smearing of 0.2 eV. Each energy had a search for lower electronic states. rev-vdW-DF2's also tested for a magnet, and the other methods have spin only where it found one. Wavenumbers are with the slab held still, so by the reduced mass the stretch of a bond to one of its atoms is too low, by up to about half where that atom is much the lighter. Reactants and products are each at their lowest found, and apart, from runs that aren't among those timed here. Atoms count as bonded within 1.22 times the sum of their covalent radii plus 0.1 Å, and hollows of different stacking aren't told apart.", "search": "The learned potential PET-MAD began 18 scans and 40 guesses with the bonds half made, and refined the lowest, which it also tried at 24 other places. Another learned potential climbed from 32 copies of the lowest tops. DFT tried 4 of the lowest paths, and a lower one may exist. Moves between sites and conformers are taken to be faster than the step. One calculator jumped between all these structures, which is the likely cause of any warning on its trajectory's energy.", "known_errors": ["Against 15 barriers of small molecules on Ru, Rh, Ir and NiAl, derived from measurements (three are those of functionals that match molecular beams, one of them RPBE), the mean absolute error was 0.41 eV (46% of the mean size) in rev-vdW-DF2, 0.50 (55%) in r²SCAN+rVV10, 0.35 (39%) in optB88-vdW and 0.16 (18%) in RPBE. On average rev-vdW-DF2 put the 7 from the gas 0.56 eV (77%) too low, the 5 splittings on the surface 0.29 eV (31%) too low and the 3 recombinations 0.28 eV (22%) too high. In rev-vdW-DF2, 29 differences between them of over 0.2 eV (0.87 on average) were 58% off, and 86% had the right sign. So rev-vdW-DF2 missed our pass mark (0.2 eV and 25%, with differences under 50% off and 85% right in sign). RPBE met it. Trends between faces are barely tested. No measured case had a halogen, a precursor or a large ligand, or was on Mo or a silicide.", "A random 162 steps were searched again on PET-MAD alone, about three times as hard and from another seed. In rev-vdW-DF2 its top was over 0.1 eV lower (about 14% of a typical barrier) in 24, and that much higher in 11. Only 10 of the lower ones were converged saddles that lead to the products, and those were at most 0.5 eV lower.", "As a test of the program alone, VASP made r²SCAN+rVV10 single points on the same structures for 1099 steps of smaller fragments without spin. Its barriers differed from our DFT code's by a mean 0.004 eV (0.6% of their mean size), and by at most 0.03."], "outcome": "The top is a saddle that was converged on DFT's forces, with a negative curvature along its mode. DFT relaxations from its two sides gave the structures before and after it. Those could stop at 0.05 eV/Å, so either may be a shelf and no true minimum.", "top_above_the_reactants_eV": {"rev-vdW-DF2": 1.2, "r²SCAN+rVV10": 1.29, "optB88-vdW": 1.1, "RPBE": 1.11, "range": "0.19 eV, 16% of their mean size (0.19 eV without RPBE)"}, "reaction_energy_eV": {"rev-vdW-DF2": 0.4, "r²SCAN+rVV10": 0.46, "optB88-vdW": 0.37, "RPBE": 0.45, "range": "0.09 eV, 21% of their mean size (0.09 eV without RPBE)", "signs": "agree"}, "rates": {"about": "By transition-state theory, at kT/h over the highest in free energy of the top and the two sides, with no tunnelling, diffusion or count of equivalent paths. Where two fragments meet, a constant is per site, and is to be multiplied by both coverages. The adsorbate's atoms vibrate harmonically on a rigid slab, with imaginary modes and those under 50 cm⁻¹ raised to that, which understates the entropy of what is loosely bound.", "°C": [200, 300, 400], "forward": {"rev-vdW-DF2_zero_point_change_to_the_top_eV": -0.05, "rev-vdW-DF2_prefactor_over_the_top_at_300_°C_per_s": "1.5e+12", "log10_rate_constant_per_s": {"rev-vdW-DF2": [-0.1, 2.0, 3.6], "r²SCAN+rVV10": [-1.0, 1.3, 2.9], "optB88-vdW": [1.0, 2.9, 4.3], "RPBE": [0.8, 2.8, 4.2], "range": [2.0, 1.6, 1.4], "range_without_RPBE": [2.0, 1.6, 1.4]}}, "backward": {"rev-vdW-DF2_zero_point_change_to_the_top_eV": -0.05, "rev-vdW-DF2_prefactor_over_the_top_at_300_°C_per_s": "1.7e+13", "log10_rate_constant_per_s": {"rev-vdW-DF2": [5.2, 6.6, 7.7], "r²SCAN+rVV10": [4.8, 6.4, 7.5], "optB88-vdW": [5.9, 7.2, 8.2], "RPBE": [6.6, 7.8, 8.7], "range": [1.8, 1.4, 1.2], "range_without_RPBE": [1.1, 0.8, 0.7]}}}, "in_rev-vdW-DF2": {"apart": {"acac*": "C to 1 Ru (×3); H to 1 Ru; C to 2 Ru; O to 2 Ru (×2)", "NH3*": "N to 1 Ru", "Hacac*": "C to 1 Ru (×2); O to 1 Ru (×2); C to 2 Ru", "NH2*": "N to 2 Ru"}, "along_the_path": {"before": {"eV_against_the_top_on_the_structures_mesh": -0.9, "parting_N15–H16_Å": 1.04, "forming_O6–H16_Å": 1.82, "bonded": "C to 1 Ru (×2); O to 1 Ru (×2); C to 2 Ru; N to 1 Ru"}, "top": {"eV_against_the_top_on_the_structures_mesh": 0.0, "parting_N15–H16_Å": 1.88, "forming_O6–H16_Å": 1.02, "bonded": "C to 1 Ru (×2); O to 1 Ru (×2); C to 2 Ru; N to 1 Ru"}, "after": {"eV_against_the_top_on_the_structures_mesh": -0.97, "parting_N15–H16_Å": 3.02, "forming_O6–H16_Å": 1.04, "bonded": "C to 1 Ru (×2); O to 1 Ru (×2); C to 2 Ru; N to 2 Ru"}}, "at_the_top": {"bonds_to_the_slab_Å": {"C5–Ru(s)": [2.12], "O6–Ru(s)": [2.15], "C7–Ru(s)": [2.37, 2.45], "C9–Ru(s)": [2.18], "O14–Ru(s)": [2.03], "N15–Ru(s)": [1.99]}, "own_bonds_Å": {"C1–C5": 1.51, "C5–O6": 1.43, "C5–C7": 1.46, "C7–C9": 1.47, "C9–C10": 1.51, "C9–O14": 1.35}, "bader_charge_e": -1.02, "bader_charges_e": {"C1": 0.04, "C5": 0.33, "O6": -1.08, "C7": -0.15, "C9": 0.5, "C10": 0.02, "O14": -1.04, "N15": -1.06}, "work_function_eV": {"clean": 5.2, "with_it": 4.08}, "d_band_centre_of_the_bonded_atoms_when_clean_eV": -1.38, "largest_move_of_a_slab_atom_Å": 0.16, "wavenumbers_cm-1": "235i 77 103 130 159 161 181 216 236 245 273 318 332 342 378 393 419 459 510 531 567 609 695 742 804 822 863 931 979 984 993 1041 1060 1151 1191 1220 1335 1345 1357 1403 1411 1418 1422 1447 2888 2894 2896 2935 2965 3022 3024 3060 3355 3464", "structure_Å": "C1 0.00 0.00 3.02; H2 0.40 0.23 4.03; H3 0.36 -1.00 2.73; H4 -1.10 -0.02 3.07; C5 0.48 1.03 2.03; O6 1.90 0.91 1.86; C7 -0.12 2.37 2.08; H8 -1.06 2.39 2.64; C9 0.57 3.65 2.00; C10 0.10 4.77 2.91; H11 0.44 5.74 2.51; H12 -0.99 4.79 3.02; H13 0.56 4.64 3.91; O14 1.90 3.66 1.77; N15 4.26 2.31 2.09; H16 2.49 1.68 2.15; H17 4.96 1.82 2.65; H18 3.98 3.19 2.53; Ru(s) -0.50 0.90 0.15; Ru(s) 2.15 0.88 -0.27; Ru(s) -0.53 3.63 0.12; Ru(s) 2.12 3.64 -0.25; Ru(s) 4.46 2.26 0.11"}}, "run_times": ["a search for a fragment's poses with the learned potential PET-MAD (70 atoms): 446 s on 16 vCPUs (AMD EPYC).", "a search for a step's saddles with the learned potential PET-MAD (74 atoms): 1,444 s on 16 vCPUs (AMD EPYC).", "rev-vdW-DF2 search for a saddle and its ends in our DFT code, with the learned potential PET-MAD choosing the steps, 2 runs (74 atoms): 318 to 1,178 s each on 16 vCPUs (AMD EPYC, Intel Xeon).", "rev-vdW-DF2 relaxation of a slab in our DFT code (56 atoms): 27 s on 16 vCPUs (AMD EPYC).", "rev-vdW-DF2 single point on a slab in our DFT code, with a search for lower electronic states, 3 runs (56 to 74 atoms): 19 to 218 s each on 16 vCPUs (AMD EPYC).", "r²SCAN+rVV10 single point on a slab in our DFT code, with a search for lower electronic states, 2 runs (56 to 74 atoms): 134 to 298 s each on 16 vCPUs (AMD EPYC, Intel Xeon).", "optB88-vdW single point on a slab in our DFT code, with a search for lower electronic states, 2 runs (56 to 74 atoms): 45 to 125 s each on 16 vCPUs (AMD EPYC, Intel Xeon).", "RPBE single point on a slab in our DFT code, with a search for lower electronic states, 2 runs (56 to 74 atoms): 59 to 65 s each on 16 vCPUs (AMD EPYC, Intel Xeon).", "searches for saddles and their ends with a learned potential, and not DFT (74 atoms): 20 s on one shared H100.", "rev-vdW-DF2 force constants of an adsorbate by finite differences in our DFT code, 3 runs (74 atoms): 449 to 655 s each on 16 vCPUs (AMD EPYC)."]}